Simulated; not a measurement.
{"formula": "HfTi5N5", "space_group": "C2/m", "property": "vacancy", "of": {"defect": "Hf vacancy", "ends_as": "Ti on Hf's site beside a vacancy of Ti", "charge": 0}, "method": {"name": "r²SCAN supercell, relaxed in a fixed cell", "program": "dft", "known_error": "In 25 pure metals the vacancy's energy was 0.3 eV from the measured one on average and up to 1.1 eV off; no alloy or metallic compound was checked, and of magnetic compounds only two oxides, whose O vacancies were 0.3 and 0.9 eV too high."}, "notes": ["It is in a supercell of 88 atoms that repeats every 9.6 Å.", "In the compound the chemical potential of Hf is at most its element's, and wherever it is lower, the vacancy costs less by as much.", "The values leave out spin–orbit coupling."], "structure": {"cell": {"a": 9.59, "b": 4.314, "c": 6.043, "beta": 108.58}, "sites": [["Hf", "2a", 0, 0, 0], ["Ti", "2c", 0, 0, 0.5], ["Ti", "4i", 0.3232, 0, 0.6661], ["Ti", "4i", 0.3276, 0, 0.1605], ["N", "2b", 0, 0.5, 0], ["N", "4i", 0.1683, 0, 0.8297], ["N", "4i", 0.1685, 0, 0.3399]], "relaxed_in": "r²SCAN", "starting_structure": "a calculated one from the Alexandria database"}, "values": {"formation_energy_with_its_atom_put_in_its_element_eV": 2.43, "the_same_with_no_atom_moved_eV": 4.76, "element_as": "hcp Hf (space group P6_3/mmc)", "change_of_net_moment_muB": 0.0}, "ground_state": {"method": "r²SCAN", "program": "dft", "energy_above_hull_meV_per_atom": 36, "magnetic_order": "none"}, "notes_on_the_results": {"notes": ["Relaxing moves the nearest atoms: 6 N by 0.05 Å inwards on average. One Ti atom moves into the empty site and leaves its own, so the defect is an antisite beside a vacancy of Ti. The distances that shorten by 0.4 Å or more, to under 3.6 Å, are 2 N–Ti from 3.71 to 2.11 Å, 2 N–Ti from 4.81 to 2.16 Å, 2 Ti–Ti from 4.24 to 2.99 Å, 1 Ti–Ti from 6.04 to 3.04 Å and 4 Ti–Ti from 5.24 to 3.05 Å.", "A learned potential (PET-OMat) gave DFT its first guess. It also pushed the atoms around this vacancy to look for other minima, and the lowest that it reached in that way led DFT to a higher form. The potential also relaxed nearby atoms of other elements into the empty site. Only its lowest result was a further starting structure for DFT, with one Ti moved in from 3.0 Å away. That led to the lowest form. No run began with a new bond between the anions around the site that the Ti left, which might lower the form with the moved Ti. A form with the site still empty could persist behind a barrier, which wasn't calculated. Such a search can miss a still lower form. Also relaxed: the same site from a pushed guess, 0.99 eV higher (its largest move is N's 2.99 Å and its shortest new contact is N–Ti at 2.03 Å); the same site from its first guess, 1.31 eV higher (its largest move is Ti's 0.12 Å). Part of that comparison is only on the relaxation's coarser k-points."]}, "run_times": {"this_property": ["The learned potential PET-OMat, relaxations of a supercell with a vacancy (87 atoms, 1 defect position): 71 s on 16 vCPUs (AMD EPYC).", "r²SCAN relaxation in a fixed cell, 2 runs (87 atoms, 3×3×3 k-mesh, 5 steps): 56 to 97 s each on 16 vCPUs.", "r²SCAN relaxation in a fixed cell (87 atoms, 3×3×3 k-mesh, spin-polarised, 2 steps): 9 s on one H100 GPU.", "r²SCAN single point, 2 runs (87 atoms, 3×3×3 k-mesh, spin-polarised): 7 to 14 s each on one H100 GPU.", "r²SCAN single point, 2 runs (87 atoms, 3×3×3 k-mesh, spin-polarised): 3.4 to 5.1 min each on 16 vCPUs (AMD EPYC).", "r²SCAN single point, 3 runs: from 24 s (11 atoms, 216 k-points) to 7.6 min (87 atoms, 3×3×3 k-mesh, spin-polarised) on 4 vCPUs (Intel Xeon), summing to 10 min.", "r²SCAN single point (87 atoms, 160 k-points, spin-polarised): 9.2 min on 32 vCPUs (AMD EPYC).", "r²SCAN relaxation in a fixed cell, 2 runs (3×3×3 k-mesh, 5 steps): 94 s (87 atoms) and 2.5 min (88 atoms) on 16 vCPUs (Intel Xeon).", "r²SCAN single point, 3 runs (87 atoms): from 3.6 min (3×3×3 k-mesh, spin-polarised) to 6.0 min (160 k-points) on 16 vCPUs (Intel Xeon), summing to 15 min.", "r²SCAN single point (87 atoms, 3×3×3 k-mesh): 3.0 min on 4 vCPUs (Intel Xeon).", "Together these used 14 vCPU-hours and 30 s of an H100.", "Its runs, timed or not, include those on the perfect crystal, but not any shared ones behind its element's energy.", "Besides those, the learned potential PET-OMat, relaxations with an atom of another element moved into the empty site: 19 min on 16 vCPUs (AMD EPYC), for 64 vacancies at once."]}}